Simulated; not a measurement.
{"material": "W(110) on B-ended TiB₂(0001) (aluminium diboride structure)", "family": "metal films on borides", "design": {"metal": "W(110)", "substrate": "TiB2(0001):B"}, "interface": "W(110) on B-ended TiB₂(0001) (aluminium diboride structure)", "metal_structure": "bcc", "model": "A clean film on a clean face, at 0 K. It is strained to a common cell with at least six of its atoms to a layer, and never to a smaller one or a multiple of that, even where the two lattices match, so it usually meets the face at many different sites. The work of adhesion is the work to part them, or twice the metal's surface energy if that is less. The contact angle follows from it by the Young–Dupré equation.", "method": "r²SCAN+rVV10 with PAW at 450 eV, in the DFT code. The learned potential PET-MAD searched for the face's reconstruction and the film's placing, and DFT relaxed the lowest that it found, with the ceramic's lower half held and the film's outer layers rigid. There is no dipole correction. Each material's crystal and surface energy, and an insulator's band edges, were calculated once beforehand, and aren't among this design's timed runs.", "check_against_measurements": {"summary": "The work of adhesion was compared with published wetting, mostly read at second hand (Samsonov 1973, Passerone 2006 and 2007, and others). Nearly all is of liquid drops, whose works were divided by 0.78, the median ratio of the liquids' measured tensions to the calculated surface energies. On 18 pairs, changes were 1.21 J/m² off, against 1.36 for predicting none. All 18 were calculated to wet fully, though 13 were measured at over 90°, perhaps on oxidised faces. Each value is then twice the metal's surface energy, whatever the substrate. With one disputed pair, Cu on TiB₂, the method is no better than predicting no change. The height is unchecked. Those pairs are all on TiB₂, ZrB₂ and HfB₂, so the other borides are unchecked, as are films of Sb, Bi and compounds.", "properties": {"work of adhesion": {"bar": "missed, with an error in a change of 1.21 J/m² where at most 0.45 was allowed, and 55% of signs right where 80% were needed", "least_change_taken_as_resolved": "1.3 J/m²"}}}, "work_of_adhesion_J_per_m2": 6.39, "work_to_part_J_per_m2": 6.39, "work_to_part_before_sides_relax_J_per_m2": 7.34, "work_to_part_by_PET_MAD_J_per_m2": 5.46, "contact_angle_degrees": 51, "metal_surface_energy_J_per_m2": 3.91, "ceramic_surface_energy_mean_of_both_faces_J_per_m2": 4.68, "first_layer_above_highest_ceramic_atom_angstrom": 1.77, "first_layer_to_nearest_ceramic_atom": {"W–Ti": {"least_angstrom": 3.22, "mean_angstrom": 3.44}, "W–B": {"least_angstrom": 2.27, "mean_angstrom": 2.3}}, "area_angstrom2": 71.2, "film_principal_strains": [0.0141, -0.0064], "angle_as_laid_between_film_shortest_in_plane_bond_and_face_shortest_repeat_degrees": 0.0, "k_mesh": [5, 2, 1], "structure_relaxed_by_PET_MAD": {"cell_angstrom": [[0.0, 5.235, 0.0], [-13.601, 2.618, 0.0], [0.0, 0.0, 27.512]], "elements": ["Ti", "Ti", "Ti", "Ti", "Ti", "Ti", "Ti", "Ti", "Ti", "B", "B", "B", "B", "B", "B", "B", "B", "B", "B", "B", "B", "B", "B", "B", "B", "B", "B", "Ti", "Ti", "Ti", "Ti", "Ti", "Ti", "Ti", "Ti", "Ti", "B", "B", "B", "B", "B", "B", "B", "B", "B", "B", "B", "B", "B", "B", "B", "B", "B", "B", "Ti", "Ti", "Ti", "Ti", "Ti", "Ti", "Ti", "Ti", "Ti", "B", "B", "B", "B", "B", "B", "B", "B", "B", "B", "B", "B", "B", "B", "B", "B", "B", "B", "W", "W", "W", "W", "W", "W", "W", "W", "W", "W", "W", "W", "W", "W", "W", "W", "W", "W", "W", "W", "W", "W", "W", "W", "W", "W", "W", "W", "W", "W", "W", "W", "W", "W", "W", "W", "W", "W", "W", "W"], "positions_angstrom": [[-10.579, 2.618, 5.5], [-12.09, 5.235, 5.5], [-7.556, 2.618, 5.5], [-9.067, 5.235, 5.5], [-4.534, 2.618, 5.5], [-6.045, 5.235, 5.5], [-13.601, 2.618, 5.5], [-1.511, 2.618, 5.5], [-3.022, 5.235, 5.5], [-10.579, 4.363, 7.03], [-12.09, 6.98, 7.03], [-7.556, 4.363, 7.03], [-9.068, 1.745, 7.03], [-4.534, 4.363, 7.03], [-6.045, 1.745, 7.03], [0.0, 1.745, 7.03], [-1.511, 4.363, 7.03], [-3.022, 1.745, 7.03], [-9.068, 3.49, 7.03], [-10.579, 6.108, 7.03], [-6.045, 3.49, 7.03], [-7.556, 6.108, 7.03], [-3.022, 3.49, 7.03], [-4.534, 0.873, 7.03], [-12.09, 3.49, 7.03], [0.0, 3.49, 7.03], [-1.511, 0.873, 7.03], [-10.579, 2.618, 8.648], [-12.09, 5.235, 8.648], [-7.556, 2.618, 8.648], [-9.068, 5.235, 8.648], [-4.534, 2.618, 8.648], [-6.045, 5.235, 8.648], [0.0, 0.0, 8.648], [-1.511, 2.618, 8.648], [-3.022, 5.235, 8.648], [-10.578, 4.362, 10.263], [-12.094, 6.994, 10.26], [-7.55, 4.34, 10.256], [-9.062, 1.729, 10.26], [-4.532, 4.355, 10.25], [-6.04, 1.726, 10.252], [-0.004, 1.767, 10.258], [-1.515, 4.381, 10.253], [-3.024, 1.752, 10.251], [-9.062, 3.476, 10.26], [-10.578, 6.108, 10.262], [-6.039, 3.472, 10.251], [-7.55, 6.086, 10.257], [-3.023, 3.498, 10.25], [-4.531, 0.866, 10.25], [-12.094, 3.506, 10.26], [-0.004, 3.512, 10.256], [-1.515, 0.891, 10.251], [-10.577, 2.617, 11.854], [-12.089, 5.285, 11.877], [-7.534, 2.548, 11.882], [-9.063, 5.186, 11.879], [-4.523, 2.6, 11.886], [-6.025, 5.18, 11.886], [-0.019, 0.07, 11.882], [-1.528, 2.675, 11.886], [-3.031, 5.256, 11.886], [-10.552, 4.348, 13.471], [-12.095, 7.084, 13.48], [-7.522, 4.23, 13.446], [-9.048, 1.657, 13.449], [-4.525, 4.332, 13.475], [-6.017, 1.647, 13.44], [-0.014, 1.885, 13.46], [-1.54, 4.463, 13.466], [-3.035, 1.781, 13.478], [-9.056, 3.383, 13.476], [-10.6, 6.115, 13.476], [-6.014, 3.392, 13.465], [-7.537, 5.969, 13.46], [-3.03, 3.523, 13.474], [-4.52, 0.839, 13.477], [-12.105, 3.576, 13.445], [-0.031, 3.622, 13.448], [-1.537, 0.973, 13.439], [-16.641, 7.9, 15.081], [-15.17, 5.377, 15.076], [-13.756, 8.164, 15.117], [-19.587, 7.715, 15.076], [-18.117, 10.427, 15.08], [-23.552, 9.386, 15.569], [-22.279, 7.178, 15.417], [-21.005, 10.172, 15.11], [-26.083, 8.543, 15.426], [-24.809, 11.572, 15.564], [-16.027, 9.381, 17.449], [-14.685, 6.993, 17.484], [-13.351, 4.629, 17.568], [-18.723, 8.951, 17.448], [-17.375, 6.548, 17.442], [-22.758, 10.808, 17.638], [-21.4, 8.472, 17.565], [-20.066, 6.106, 17.48], [-25.595, 10.149, 17.64], [-24.176, 7.86, 17.674], [-16.697, 7.989, 19.776], [-15.337, 5.634, 19.776], [-13.976, 8.513, 19.776], [-19.417, 7.466, 19.776], [-18.057, 10.345, 19.776], [-23.498, 9.298, 19.776], [-22.137, 6.942, 19.776], [-20.777, 9.822, 19.776], [-26.218, 8.775, 19.776], [-24.858, 11.654, 19.776], [-16.017, 9.429, 22.012], [-14.657, 7.073, 22.012], [-13.296, 4.717, 22.012], [-18.737, 8.906, 22.012], [-17.377, 6.55, 22.012], [-22.817, 10.738, 22.012], [-21.457, 8.382, 22.012], [-20.097, 6.026, 22.012], [-25.538, 10.214, 22.012], [-24.178, 7.858, 22.012]]}, "structure_relaxed_by_DFT": {"cell_angstrom": [[0.0, 5.235, 0.0], [-13.601, 2.618, 0.0], [0.0, 0.0, 27.512]], "elements": ["Ti", "Ti", "Ti", "Ti", "Ti", "Ti", "Ti", "Ti", "Ti", "B", "B", "B", "B", "B", "B", "B", "B", "B", "B", "B", "B", "B", "B", "B", "B", "B", "B", "Ti", "Ti", "Ti", "Ti", "Ti", "Ti", "Ti", "Ti", "Ti", "B", "B", "B", "B", "B", "B", "B", "B", "B", "B", "B", "B", "B", "B", "B", "B", "B", "B", "Ti", "Ti", "Ti", "Ti", "Ti", "Ti", "Ti", "Ti", "Ti", "B", "B", "B", "B", "B", "B", "B", "B", "B", "B", "B", "B", "B", "B", "B", "B", "B", "B", "W", "W", "W", "W", "W", "W", "W", "W", "W", "W", "W", "W", "W", "W", "W", "W", "W", "W", "W", "W", "W", "W", "W", "W", "W", "W", "W", "W", "W", "W", "W", "W", "W", "W", "W", "W", "W", "W", "W", "W"], "positions_angstrom": [[-10.579, 2.618, 5.5], [-12.09, 5.235, 5.5], [-7.556, 2.618, 5.5], [-9.067, 5.235, 5.5], [-4.534, 2.618, 5.5], [-6.045, 5.235, 5.5], [-13.601, 2.618, 5.5], [-1.511, 2.618, 5.5], [-3.022, 5.235, 5.5], [-10.579, 4.363, 7.03], [-12.09, 6.98, 7.03], [-7.556, 4.363, 7.03], [-9.068, 1.745, 7.03], [-4.534, 4.363, 7.03], [-6.045, 1.745, 7.03], [0.0, 1.745, 7.03], [-1.511, 4.363, 7.03], [-3.022, 1.745, 7.03], [-9.068, 3.49, 7.03], [-10.579, 6.108, 7.03], [-6.045, 3.49, 7.03], [-7.556, 6.108, 7.03], [-3.022, 3.49, 7.03], [-4.534, 0.873, 7.03], [-12.09, 3.49, 7.03], [0.0, 3.49, 7.03], [-1.511, 0.873, 7.03], [-10.579, 2.618, 8.648], [-12.09, 5.235, 8.648], [-7.556, 2.618, 8.648], [-9.068, 5.235, 8.648], [-4.534, 2.618, 8.648], [-6.045, 5.235, 8.648], [0.0, 0.0, 8.648], [-1.511, 2.618, 8.648], [-3.022, 5.235, 8.648], [-10.581, 4.362, 10.259], [-12.096, 6.996, 10.26], [-7.549, 4.342, 10.253], [-9.064, 1.73, 10.255], [-4.532, 4.357, 10.247], [-6.04, 1.729, 10.249], [-0.007, 1.768, 10.254], [-1.518, 4.381, 10.248], [-3.025, 1.752, 10.248], [-9.061, 3.474, 10.26], [-10.576, 6.108, 10.26], [-6.038, 3.473, 10.248], [-7.549, 6.085, 10.253], [-3.024, 3.497, 10.247], [-4.531, 0.867, 10.248], [-12.093, 3.505, 10.255], [-0.007, 3.512, 10.253], [-1.516, 0.89, 10.25], [-10.578, 2.617, 11.857], [-12.101, 5.286, 11.868], [-7.532, 2.555, 11.87], [-9.056, 5.185, 11.868], [-4.523, 2.598, 11.871], [-6.024, 5.182, 11.868], [-0.024, 0.064, 11.871], [-1.532, 2.673, 11.868], [-3.033, 5.256, 11.871], [-10.546, 4.356, 13.466], [-12.11, 7.092, 13.474], [-7.514, 4.238, 13.442], [-9.032, 1.644, 13.442], [-4.523, 4.331, 13.463], [-6.008, 1.646, 13.435], [-0.039, 1.883, 13.444], [-1.551, 4.464, 13.456], [-3.042, 1.782, 13.465], [-9.044, 3.378, 13.471], [-10.609, 6.11, 13.468], [-6.004, 3.391, 13.457], [-7.517, 5.971, 13.444], [-3.032, 3.525, 13.462], [-4.514, 0.839, 13.465], [-12.125, 3.591, 13.442], [-0.041, 3.616, 13.444], [-1.547, 0.974, 13.433], [-16.648, 7.904, 15.103], [-15.18, 5.39, 15.086], [-13.755, 8.163, 15.104], [-19.579, 7.703, 15.087], [-18.11, 10.424, 15.104], [-23.549, 9.382, 15.54], [-22.271, 7.171, 15.41], [-21.008, 10.167, 15.1], [-26.096, 8.545, 15.417], [-24.818, 11.572, 15.54], [-16.031, 9.384, 17.404], [-14.692, 6.998, 17.438], [-13.36, 4.617, 17.517], [-18.733, 8.946, 17.404], [-17.383, 6.547, 17.408], [-22.764, 10.816, 17.581], [-21.404, 8.478, 17.514], [-20.072, 6.097, 17.437], [-25.6, 10.134, 17.582], [-24.182, 7.858, 17.623], [-16.702, 7.988, 19.737], [-15.342, 5.632, 19.737], [-13.982, 8.511, 19.737], [-19.422, 7.464, 19.737], [-18.062, 10.344, 19.737], [-23.502, 9.296, 19.737], [-22.142, 6.941, 19.737], [-20.782, 9.82, 19.737], [-26.223, 8.773, 19.737], [-24.863, 11.652, 19.737], [-16.022, 9.427, 21.972], [-14.662, 7.072, 21.972], [-13.301, 4.716, 21.972], [-18.742, 8.904, 21.972], [-17.382, 6.548, 21.972], [-22.822, 10.736, 21.972], [-21.462, 8.38, 21.972], [-20.102, 6.024, 21.972], [-25.543, 10.213, 21.972], [-24.183, 7.857, 21.972]]}, "run_times": ["search of a film's placings with PET-MAD (121 atoms): 84 s on 16 vCPUs (AMD EPYC).", "r²SCAN+rVV10 relaxation of a slab, 5 runs (40 to 121 atoms): 45 to 286 s each on 16 vCPUs (AMD EPYC, Intel Xeon)."]}